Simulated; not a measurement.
{"formula": "La2AgCuO2Te2", "space_group": "P-4m2", "property": "relaxed structure and formation energy", "method": {"name": "r²SCAN", "program": "dft", "known_error": "On compounds other than oxides and halides in our tests, it missed measured formation enthalpies by 0.06 eV per atom and volumes by 1.6% on average. Its competing phases and elements may have used any of our builds. Put on one zero, their energies agreed within 0.13 meV per atom in nine of ten, but about one magnetic run in fifty ended in another state."}, "notes": ["A learned potential took the relaxation's first steps, and DFT finished it. No distortion of lower symmetry was looked for, except any that an order of spins or orbitals brings, so the crystal may be unstable against one.", "The values with spin–orbit coupling rest on a further run, with no atom moved. All the others leave it out.", "The hull is built from a list of measured and predicted phases of these elements, in the same method. Most of those were relaxed by a learned potential and then loosely by DFT, which in a few left the potential's cell as it was.", "In our tests the cohesive energies of 22 transition metals missed by 0.4 eV per atom on average, and a compound carries its elements' errors in proportion.", "A label such as O1 counts that element's sites, in the structure's order.", "Our list of phases has no other structure of this formula, so none was compared.", "r²SCAN puts Cu's and Ag's filled d levels too high, so such a compound's gap is typically 0.6 to 1.1 eV too narrow, and can close.", "With spin–orbit coupling a gap in r²SCAN is usually too narrow, so it needn't be nearer the real one than the gap without."], "structure": {"cell": {"a": 4.21, "c": 9.703}, "sites": [["Ag", "1a", 0, 0, 0], ["La", "2g", 0, 0.5, 0.3793], ["Cu", "1b", 0.5, 0.5, 0], ["O", "1c", 0.5, 0.5, 0.5], ["O", "1d", 0, 0, 0.5], ["Te", "2g", 0, 0.5, 0.8127]], "relaxed_in": "r²SCAN", "before_relaxation": {"source": "a calculated one from the Open Quantum Materials Database", "space_group": "P-4m2", "cell": {"a": 4.213, "c": 9.59}, "sites": [["Ag", "1a", 0, 0, 0], ["La", "2g", 0, 0.5, 0.3784], ["Cu", "1b", 0.5, 0.5, 0], ["O", "1c", 0.5, 0.5, 0.5], ["O", "1d", 0, 0, 0.5], ["Te", "2g", 0, 0.5, 0.811]]}}, "values": {"formation_energy_eV_per_atom": -2.073, "energy_above_hull_meV_per_atom": 29, "cohesive_energy_eV_per_atom": 5.18, "band_gap_eV": 1.91, "gap_is_direct": false, "least_direct_gap_eV": 1.94, "density_g_per_cm3": 7.11, "volume_Å3_per_atom": 21.5, "magnetic_order": "none", "formation_energy_with_spin_orbit_eV_per_atom": -2.069, "band_gap_with_spin_orbit_eV": 1.68, "least_direct_gap_with_spin_orbit_eV": 1.75, "dimensions_of_bonding": 3, "is_polar": false, "nearest_neighbours_Å": {"La–O": 2.41, "Ag–Te": 2.78, "Cu–Te": 2.78}, "neighbours": {"Ag": "4 Te at 2.78 Å and 4 Cu at 2.98 Å [AgTe₄ tetrahedron, angles 98 to 115°]", "La": "4 O at 2.41 Å and 4 Te at 3.51 Å [LaO₄Te₄ square antiprism; 1 more Te at 4.21 Å]", "Cu": "4 Te at 2.78 Å and 4 Ag at 2.98 Å [CuTe₄ tetrahedron, angles 98 to 115°]", "O1": "4 La at 2.41 Å", "O2": "4 La at 2.41 Å", "Te": "2 Ag at 2.78 Å, 2 Cu at 2.78 Å and 4 La at 3.51 Å"}, "shortest_distances_of_other_pairs_Å": {"La–La": 3.79}, "lowest_mixture_of_other_formulas": [{"formula": "LaAgOTe", "space_group": "P4/nmm", "share_of_atoms": 0.5, "formation_energy_eV_per_atom": -2.112, "structure_is_from": "OQMD"}, {"formula": "La2O2Te", "space_group": "I4/mmm", "share_of_atoms": 0.312, "formation_energy_eV_per_atom": -3.302, "structure_is_from": "the Materials Project"}, {"formula": "Cu7Te4", "space_group": "P-3m1", "share_of_atoms": 0.172, "formation_energy_eV_per_atom": -0.081, "structure_is_from": "OQMD"}, {"formula": "Cu", "share_of_atoms": 0.016}], "energy_above_that_mixture_meV_per_atom": 29}, "notes_on_the_results": {"notes": ["Through its 4 Te, Ag shares edges with 4 La and 4 Cu, and corners with 4 Ag (Ag–Te–Ag 98°) and 8 La. Through its 4 O and 4 Te, La shares faces with 4 La, edges with 2 Ag, 4 La and 2 Cu, and corners with 4 Ag, 4 La and 4 Cu. Through its 4 Te, Cu shares edges with 4 Ag and 4 La, and corners with 8 La and 4 Cu (Cu–Te–Cu 98°).", "The formation energy is relative to fcc Ag, double hcp La, fcc Cu, O₂ molecules and trigonal Te.", "No moments survive from a start with parallel spins.", "The band gap is indirect, from Γ to a point near k = (0.49, 0.33, 0). The least direct gap lies at Γ. Here k is in the reciprocal axes of the conventional cell."]}, "run_times": {"relaxation_and_ground_state": ["The learned potential PET-MAD, first guess at the structure, which DFT may not use (8 atoms): 12 s on 4 vCPUs (AMD EPYC).", "r²SCAN single point, 3 runs (8 atoms): from 7 s (32 k-points) to 18 s (256 k-points) on 4 vCPUs (AMD EPYC), summing to 40 s.", "r²SCAN relaxation (8 atoms, 64 k-points, 5 steps): 15 s on 4 vCPUs (AMD EPYC).", "r²SCAN single point with band energies, 3 runs (8 atoms, 64 k-points): from 9 s (bands at 20 k-points) to 15 s (bands at 59 k-points) on 4 vCPUs (AMD EPYC), summing to 34 s.", "r²SCAN+SOC single point with band energies (8 atoms, 32 k-points, bands at 11 k-points): 26 s on 4 vCPUs (AMD EPYC).", "r²SCAN+SOC single point with band energies (8 atoms, 32 k-points, with a search for the band edges over many further k-points): 12 s on 16 vCPUs (AMD EPYC).", "Together these used 12 vCPU-minutes."]}}